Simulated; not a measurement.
{"formula": "La3PuO6", "space_group": "R-3", "property": "Bader charges", "method": {"name": "r²SCAN+U (U = 1 eV on Pu), with Bader's analysis of the density", "program": "our DFT code", "known_error": "In our tests on over 100 crystals, our DFT code's and VASP's mean charges of an element differed by 0.01 e in the median, and by about 0.3 e at most, in perchlorates, where our DFT code's match a calculation with all the electrons."}, "notes": ["A Bader charge is not an oxidation state: in a salt it's usually smaller, and in an alloy it also counts how the atoms share the space.", "Our own script averages the atoms' charges, and gives any maximum of the density on a bond between two like atoms of a non-metal or metalloid to those atoms.", "The values leave out spin–orbit coupling.", "The remaining notes are on the crystal's structure and ground state.", "With spin–orbit coupling a gap in r²SCAN+U is usually too narrow, so it needn't be nearer the real one than the gap without.", "r²SCAN+U can choose the wrong magnetic order, or give one to a crystal that really has none."], "caution": "The crystal's structure or ground state is in some doubt; see the notes after the results.", "structure": {"cell": {"a": 10.217, "c": 12.01}, "sites": [["La", "18f", 0.0372, 0.2654, 0.2111], ["Pu", "3a", 0, 0, 0], ["Pu", "3b", 0, 0, 0.5], ["O", "18f", 0.0275, 0.1849, 0.871], ["O", "18f", 0.0291, 0.2182, 0.4058]], "relaxed_in": "r²SCAN+U (U = 1 eV on Pu)", "starting_structure": "a calculated one from the Alexandria database"}, "values": {"mean_charges_e": {"La": 2.1, "Pu": 2.06, "O": -1.39}, "mean_basin_volumes_Å3": {"La": 20.2, "Pu": 18.9, "O": 16.9}}, "ground_state": {"method": "r²SCAN+U", "program": "our DFT code", "energy_above_hull_meV_per_atom": 16, "magnetic_order": "ferromagnetic", "kind_of_order_is_decided_in_this_method": false}, "notes_on_the_results": {"notes": ["The remaining notes are on the crystal's structure and ground state.", "The ground state's moments on plutonium are the spins alone, without the orbital moments that spin–orbit coupling brings. The real moments on plutonium, and their order, may be quite different, or they may vanish.", "The magnetic order is undecided, since the lowest states are too close to rank with confidence.", "The gap depends on the order: in r²SCAN+U and on the same k-points, another state, with opposed spins and no net moment, has a gap that is 0.07 eV wider."]}, "run_times": {"this_property": ["Our DFT code, r²SCAN+U single point with Bader charges (20 atoms, 128 k-points, spin-polarised): 64 s on 16 vCPUs (AMD EPYC)."]}}